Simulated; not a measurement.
{"material": "amorphous SiO₂/largely crystalline HfO₂ with an oxide layer of 75% Ca and 25% Sr", "family": "dipole layers between amorphous silica and largely crystalline hafnia", "design": {"dopant": "Sr", "codopant": "Ca", "share": 75}, "added_cations_1e14_per_cm2": {"Ca": 5.44, "Sr": 1.81}, "method": "Learned potentials made this structure. NEP89 quenched the two films, and PET-MAD relaxed them, and then, with every mass set to 25 u, melted the middle of the stack at 5000 K, held it at 3200 K for 4.5 ps, cooled it to 1400 K in 9 ps and then to 100 K, and relaxed it. r²SCAN at 500 eV (PAW, Γ point, dipole correction) then relaxed it for up to 12 steps, towards 0.12 eV/Å. Atoms tagged 0 stayed where the potentials put them, and those tagged 2 moved as one body. The undoped stacks' and crystalline oxides' values were calculated beforehand in the DFT code, with the same PAW files. A threshold shift is the vacuum step of a blank, which is the same stack with a layer of HfO₂, less this stack's.", "check_against_measurements": "This method missed its check: for six elements, differences between mean shifts were 0.32 V off, where 0.25 was allowed and predicting no change gives 0.44. That supports a large change's direction, and not its size. The other quantities are unchecked. No measured shift was compared for Ca. Measured with Sr alone, in other stacks: the most negative of five caps of unknown dose (Kirsch et al., Applied Physics Letters, 2008), whose shifts were 0.25 to 0.6 V in size (Sivasubramani et al., VLSI Symposium 2007).", "limits": "There is no silicon channel, gate metal or fixed charge, and the layer was put at the interface by hand. The potentials have no explicit long-range electrostatics. PET-MAD's energies favour large dipoles more than r²SCAN's do, so it probably exaggerates differences between layers. The slab's free faces can set its gap. The melt's height is fixed by an assumed volume for each oxide, which the added thickness mostly repeats.", "note": "This is one small glass. Its step scatters from glass to glass by 0.6 to 1.2 V, depending on the layer, so only the mean of many is a prediction. A state's shares are as the DFT code divides it among the atoms, and another division would give other shares.", "zero_of_the_shifts": "The blank only adds HfO₂ to HfO₂, which should shift nothing, yet its vacuum step lies 0.26 ± 0.05 V from that of the stack with no layer, for an unknown cause. So the zero of these shifts is unsure by about that much, and those from the blank were mostly more negative than the measured ones.", "threshold_shift_of_all_cells_V": {"mean": -0.994, "standard_error": 0.088, "cells": 128, "mean_from_the_stack_with_no_layer": -0.729}, "r2SCAN": {"vacuum_step_hafnia_less_silica_eV": -1.859, "slab_gap_eV": 3.178, "highest_filled_state_shares": {"O": 0.93, "Si": 0.05, "Hf": 0.0, "Sr": 0.01, "Ca": 0.01}, "lowest_empty_state_shares": {"O": 0.43, "Si": 0.0, "Hf": 0.54, "Sr": 0.0, "Ca": 0.03}, "threshold_shift_V": 0.975, "largest_force_left_eV_per_angstrom": 0.113, "dopants": {"Ca": {"effective_coordination_number": 4.61, "oxygen_bond_angstrom": 2.359, "share_of_its_oxygens_on_Si": 0.42, "share_of_its_oxygens_on_Hf": 0.73}, "Sr": {"effective_coordination_number": 4.83, "oxygen_bond_angstrom": 2.459, "share_of_its_oxygens_on_Si": 0.91, "share_of_its_oxygens_on_Hf": 0.09}}, "Si_O_Si_bridges": 40, "oxygens_on_one_Si": 16, "O_O_bonds": 0}, "structure_from_the_learned_potentials": {"cell_angstrom": [10.5, 10.5, 29.0], "elements": "O Si O O O O Si O O O Si O O Si O O Si Si Si O O Si O O O Si Si O Si O O O Si O O Si Si O O Si O Si O Si O O O O Si Si O O Si O O Si O O Si O O O O O O O Si O O O Si O O O Hf O O O O O Hf O O Hf O O Hf O O O Hf O O O Hf O O O Hf O Hf O O O O O O O O O O O Hf O O Hf Hf Hf O O Hf O O Hf Hf Hf Hf Hf Hf Hf O O O Hf Hf Hf O O O O O O Hf O Sr O O Ca Sr O O Ca Ca Ca Ca O O O Ca O", "tags": "0100100010110011011101001011001101001001100010000001001000010111011011111122122211121122122121122121112221121222221121222221212221111111211112121111111111111111", "positions_angstrom": [[7.891, 5.193, 6.525], [7.17, 1.833, 13.069], [6.822, 0.282, 8.254], [1.609, 0.13, 8.205], [3.577, 0.536, 12.233], [0.536, 1.276, 6.083], [8.693, 3.921, 7.189], [8.406, 7.182, 8.226], [3.116, 7.384, 10.313], [0.491, 7.145, 8.118], [9.269, 3.005, 9.823], [7.928, 2.088, 9.994], [2.058, 3.404, 5.575], [9.74, 7.282, 9.165], [9.844, 6.269, 10.468], [5.034, 7.562, 12.088], [4.563, 2.6, 8.463], [6.178, 7.342, 10.901], [3.065, 3.991, 15.309], [9.96, 3.515, 11.206], [5.439, 8.671, 7.958], [9.127, 7.414, 11.451], [3.94, 5.146, 5.436], [1.858, 6.798, 5.845], [2.84, 5.75, 12.468], [4.308, 0.776, 6.135], [9.306, 3.811, 12.731], [8.091, 0.5, 13.261], [6.03, 9.64, 9.108], [7.02, 7.79, 6.052], [2.604, 8.218, 12.838], [5.901, 1.498, 12.129], [7.302, 1.797, 8.521], [9.534, 8.557, 10.192], [4.41, 7.724, 5.69], [0.564, 7.515, 6.522], [5.174, 6.028, 16.105], [9.622, 7.086, 5.894], [4.414, 2.258, 5.386], [4.64, 1.055, 11.151], [7.77, 3.254, 12.521], [1.221, 1.483, 9.007], [6.127, 2.892, 8.561], [3.434, 6.524, 6.172], [2.029, 3.715, 14.145], [3.928, 3.719, 7.509], [5.436, 10.142, 5.777], [4.317, 1.161, 7.726], [8.194, 6.815, 6.645], [3.628, 3.622, 5.92], [8.135, 2.38, 7.237], [2.322, 3.888, 16.78], [0.884, 2.815, 6.504], [3.536, 6.479, 7.782], [1.759, 1.444, 10.468], [1.424, 10.497, 6.583], [8.848, 4.271, 8.749], [2.868, 0.084, 5.847], [5.616, 8.594, 6.341], [10.116, 1.79, 9.138], [0.703, 9.109, 6.264], [7.549, 2.058, 17.263], [9.848, 2.784, 13.881], [4.973, 10.356, 10.104], [10.112, 3.799, 6.415], [4.236, 2.287, 10.103], [3.838, 6.178, 9.362], [1.507, 2.741, 8.02], [5.462, 6.397, 9.795], [6.756, 8.679, 10.17], [3.4, 7.133, 11.929], [3.331, 4.78, 9.822], [5.884, 7.315, 15.521], [9.847, 0.729, 15.724], [10.074, 0.636, 22.085], [8.326, 10.02, 21.798], [10.13, 0.851, 19.94], [6.574, 9.698, 23.609], [8.325, 7.296, 21.606], [8.322, 2.046, 21.598], [10.086, 5.06, 18.005], [9.572, 5.326, 13.177], [8.604, 6.412, 17.797], [4.823, 8.55, 23.187], [10.038, 6.053, 19.944], [10.066, 8.554, 19.462], [1.322, 8.552, 23.19], [1.322, 4.773, 21.8], [1.539, 1.008, 17.652], [4.823, 10.021, 21.795], [8.323, 3.297, 23.184], [1.356, 5.987, 18.019], [8.324, 4.771, 21.798], [3.162, 6.332, 19.903], [8.323, 7.588, 19.426], [3.074, 2.005, 23.554], [3.078, 7.256, 23.563], [3.11, 10.191, 15.658], [6.573, 5.885, 22.089], [3.093, 0.755, 19.852], [6.374, 10.073, 18.472], [8.002, 9.203, 17.897], [4.821, 4.773, 21.799], [6.57, 7.257, 23.557], [6.572, 2.005, 23.552], [6.236, 4.764, 16.103], [6.932, 2.239, 14.705], [4.819, 7.297, 21.603], [4.964, 3.616, 18.228], [4.821, 2.046, 21.598], [10.07, 2.004, 23.557], [1.323, 10.022, 21.797], [3.073, 0.636, 22.083], [1.32, 7.299, 21.608], [4.709, 8.947, 18.251], [8.855, 2.419, 15.609], [8.325, 8.549, 23.189], [3.15, 4.839, 18.309], [3.072, 9.698, 23.61], [1.32, 2.049, 21.6], [4.822, 3.297, 23.184], [10.075, 9.696, 23.613], [10.07, 7.254, 23.566], [1.185, 7.424, 19.509], [10.073, 5.887, 22.092], [1.205, 1.912, 19.413], [1.321, 3.3, 23.186], [6.575, 0.634, 22.082], [3.072, 5.888, 22.091], [9.596, 9.822, 14.045], [1.914, 8.746, 18.222], [2.837, 3.357, 19.609], [9.465, 4.166, 16.342], [5.795, 2.833, 16.483], [5.049, 7.295, 19.496], [4.564, 2.107, 19.514], [6.572, 4.446, 23.612], [0.771, 10.472, 13.457], [4.621, 6.224, 17.694], [10.355, 3.356, 18.965], [6.559, 8.684, 19.919], [10.072, 4.445, 23.614], [3.118, 10.207, 17.57], [3.071, 4.446, 23.614], [1.507, 9.735, 11.292], [3.797, 5.48, 15.356], [9.657, 8.407, 15.44], [8.108, 6.713, 15.579], [2.408, 3.557, 11.542], [9.804, 8.109, 12.722], [6.601, 6.14, 19.918], [8.417, 2.262, 19.415], [10.196, 9.672, 17.419], [4.151, 9.461, 13.827], [1.019, 6.409, 13.648], [6.423, 1.048, 19.882], [4.158, 2.774, 15.347], [4.899, 1.036, 17.718], [1.606, 1.408, 14.898], [7.574, 6.934, 11.66]]}, "structure_after_r2SCAN": {"cell_angstrom": [10.5, 10.5, 29.0], "elements": "O Si O O O O Si O O O Si O O Si O O Si Si Si O O Si O O O Si Si O Si O O O Si O O Si Si O O Si O Si O Si O O O O Si Si O O Si O O Si O O Si O O O O O O O Si O O O Si O O O Hf O O O O O Hf O O Hf O O Hf O O O Hf O O O Hf O O O Hf O Hf O O O O O O O O O O O Hf O O Hf Hf Hf O O Hf O O Hf Hf Hf Hf Hf Hf Hf O O O Hf Hf Hf O O O O O O Hf O Sr O O Ca Sr O O Ca Ca Ca Ca O O O Ca O", "tags": "0100100010110011011101001011001101001001100010000001001000010111011011111122122211121122122121122121112221121222221121222221212221111111211112121111111111111111", "positions_angstrom": [[7.891, 5.193, 6.525], [7.193, 1.788, 12.905], [6.822, 0.282, 8.254], [1.609, 0.13, 8.205], [3.584, 0.506, 12.213], [0.536, 1.276, 6.083], [8.693, 3.921, 7.189], [8.406, 7.182, 8.226], [3.155, 7.386, 10.276], [0.491, 7.145, 8.118], [9.275, 3.003, 9.796], [7.944, 2.077, 9.987], [2.058, 3.404, 5.575], [9.74, 7.282, 9.165], [9.857, 6.253, 10.45], [5.056, 7.541, 12.054], [4.563, 2.6, 8.463], [6.206, 7.352, 10.872], [3.061, 3.99, 15.063], [9.986, 3.546, 11.157], [5.439, 8.671, 7.958], [9.136, 7.395, 11.416], [3.94, 5.146, 5.436], [1.858, 6.798, 5.845], [2.83, 5.748, 12.398], [4.308, 0.776, 6.135], [9.301, 3.802, 12.662], [8.108, 0.451, 13.094], [6.03, 9.64, 9.108], [7.02, 7.79, 6.052], [2.645, 8.209, 12.797], [5.914, 1.456, 12.001], [7.302, 1.797, 8.521], [9.531, 8.553, 10.187], [4.41, 7.724, 5.69], [0.564, 7.515, 6.522], [5.212, 6.017, 15.832], [9.622, 7.086, 5.894], [4.414, 2.258, 5.386], [4.608, 1.029, 11.102], [7.774, 3.24, 12.412], [1.221, 1.483, 9.007], [6.127, 2.892, 8.561], [3.434, 6.524, 6.172], [1.984, 3.723, 13.937], [3.928, 3.719, 7.509], [5.436, 10.142, 5.777], [4.317, 1.161, 7.726], [8.194, 6.815, 6.645], [3.628, 3.622, 5.92], [8.135, 2.38, 7.237], [2.327, 3.883, 16.534], [0.884, 2.815, 6.504], [3.536, 6.479, 7.782], [1.756, 1.429, 10.466], [1.424, 10.497, 6.583], [8.848, 4.271, 8.749], [2.868, 0.084, 5.847], [5.616, 8.594, 6.341], [10.12, 1.786, 9.126], [0.703, 9.109, 6.264], [7.505, 1.984, 17.051], [9.856, 2.722, 13.743], [4.909, 10.315, 10.06], [10.112, 3.799, 6.415], [4.212, 2.266, 10.077], [3.896, 6.188, 9.336], [1.507, 2.741, 8.02], [5.517, 6.431, 9.74], [6.777, 8.719, 10.19], [3.424, 7.12, 11.888], [3.443, 4.778, 9.802], [5.934, 7.282, 15.21], [9.854, 0.688, 15.539], [10.052, 0.68, 21.784], [8.305, 10.064, 21.498], [10.133, 0.882, 19.64], [6.553, 9.742, 23.309], [8.304, 7.341, 21.305], [8.3, 2.091, 21.298], [10.061, 5.092, 17.735], [9.509, 5.303, 13.192], [8.582, 6.432, 17.493], [4.802, 8.595, 22.886], [10.014, 6.064, 19.65], [10.054, 8.556, 19.215], [1.301, 8.596, 22.89], [1.301, 4.818, 21.5], [1.54, 1.05, 17.371], [4.802, 10.065, 21.495], [8.301, 3.342, 22.884], [1.341, 6.003, 17.709], [8.303, 4.816, 21.498], [3.148, 6.364, 19.607], [8.3, 7.621, 19.111], [3.053, 2.049, 23.254], [3.057, 7.301, 23.262], [3.126, 10.186, 15.435], [6.552, 5.93, 21.789], [3.078, 0.798, 19.571], [6.382, 10.123, 18.182], [8.008, 9.241, 17.644], [4.8, 4.817, 21.499], [6.549, 7.302, 23.257], [6.551, 2.05, 23.252], [6.245, 4.736, 15.828], [6.927, 2.164, 14.532], [4.798, 7.342, 21.302], [4.954, 3.655, 17.953], [4.8, 2.091, 21.298], [10.048, 2.048, 23.257], [1.301, 10.066, 21.497], [3.052, 0.68, 21.783], [1.299, 7.344, 21.308], [4.714, 8.994, 17.96], [8.846, 2.353, 15.441], [8.303, 8.594, 22.888], [3.164, 4.879, 18.017], [3.051, 9.742, 23.31], [1.298, 2.093, 21.3], [4.8, 3.342, 22.884], [10.054, 9.741, 23.313], [10.049, 7.299, 23.266], [1.172, 7.426, 19.214], [10.051, 5.932, 21.792], [1.196, 1.969, 19.116], [1.3, 3.344, 22.886], [6.554, 0.679, 21.782], [3.051, 5.932, 21.791], [9.609, 9.778, 13.913], [1.91, 8.772, 17.979], [2.826, 3.403, 19.322], [9.4, 4.133, 16.131], [5.779, 2.811, 16.227], [5.036, 7.35, 19.198], [4.548, 2.151, 19.226], [6.551, 4.49, 23.312], [0.752, 10.422, 13.274], [4.658, 6.259, 17.41], [10.335, 3.387, 18.696], [6.548, 8.73, 19.626], [10.051, 4.489, 23.314], [3.107, 10.237, 17.331], [3.05, 4.49, 23.314], [1.594, 9.681, 11.167], [3.81, 5.47, 15.127], [9.707, 8.365, 15.31], [8.182, 6.562, 15.184], [2.386, 3.582, 11.432], [9.842, 8.018, 12.692], [6.577, 6.19, 19.625], [8.418, 2.266, 19.131], [10.221, 9.684, 17.217], [4.27, 9.404, 13.717], [1.038, 6.413, 13.579], [6.398, 1.08, 19.611], [4.154, 2.775, 15.075], [4.871, 1.083, 17.438], [1.646, 1.384, 14.639], [7.587, 6.927, 11.642]]}, "run_times": ["melt and quench of 2 cells with the learned potential PET-MAD, 64 runs (160 atoms): 1,913 to 5,039 s each on 4 vCPUs (AMD EPYC, Intel Xeon).", "r²SCAN relaxation, 128 runs (160 atoms): 140 to 830 s each on 16 vCPUs (AMD EPYC, Intel Xeon).", "HSE06 single point, 4 runs (160 atoms): 437 to 638 s each on 16 vCPUs (AMD EPYC)."]}